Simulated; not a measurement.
{"compound": "Ti(C9H7)(NMe2)Cl2", "formula": "C11H13Cl2NTi", "g_per_mol": 278.0, "ligands_with_charges_guessed_from_their_bond_lengths": {"C9H7": "c1cc[c-]2cccc2c1, bound by 5 C", "NMe2": "C[N-]C, bound by 1 N", "Cl": "[Cl-], bound by 1 Cl"}, "crystal": "The start is a measured structure (at 293 K, Martins et al., 2000, doi:10.1039/b006889f; COD 7010204). As it's used here, it's in P2_12_12_1 and is made of molecules, with 4 C11H13Cl2NTi in a primitive cell.", "method": "Plane-wave PAW DFT in VASP 6.6.1, at 520 eV, without spin–orbit coupling. rev-vdW-DF2 relaxed the crystal, with its cell and in its starting symmetry unless a mode at Γ proved clearly unstable, and the free molecule. r²SCAN-D4, r²SCAN+rVV10 and, in all but the dearest crystals, PBE0-D4 are single points on those structures. The compound is taken to stay this crystal and to evaporate whole: melting, other crystal forms, the loss of a ligand and decomposition weren't calculated, so a value doesn't show that it can be sublimed. Each molecule is in a cube that keeps it over 9 Å from its images, with a dipole correction. The crystal's k-mesh is 2×2×2 for its energies, in a primitive cell of 7.5×12.0×13.3 Å, and repeats over at least 10.5 Å for its relaxation. PBE0's exact exchange is cut off at 7 Å in both phases. No larger or smaller molecule was tried in the vapour. Its vibrations weren't calculated, so it has no vapour pressure, and the crystal's stability is untested.", "known_errors": ["In a check against measurements, rev-vdW-DF2 met our marks for enthalpies and temperatures, but missed our mark for changes between like compounds. They're mostly halides, carbonyls, cyclopentadienyls and β-diketonates, with no amide or alkoxide. Some vibrations, single points and gases' shapes were redone after its first scores.", "On 69 measured crystals the enthalpy's mean error was 13% in rev-vdW-DF2, 13% in r²SCAN-D4, 19% in r²SCAN+rVV10 and 11% in PBE0-D4, with biases of +8%, +3%, +17% and +3%. Part of that is the measurements', as two of one compound differ by 13% on average, in the 39 that have several. In rev-vdW-DF2 the change between 92 like pairs was off by 14 kJ/mol (81% of its mean size), with the right sign in 40 of the 53 changes of 10 kJ/mol or more.", "On 29, the kelvins at which a measured pressure is reached were off by 8%, 12%, 8% and 12%, in that order of methods, and the pressures by a mean 1.0, 1.6, 1.0 and 1.7 powers of ten. For the 16 metal-organics, hypothetical packings included, log10 of the calculated pressure over the measured one averaged +1.2, +1.9, +0.1 and +2.4, and 9 M(acac)3's entropies of sublimation were 12 to 20% too high, which r²SCAN+rVV10's high enthalpies offset.", "Hypothetical packings were off by 24% in 25 enthalpies and 15% in 6 temperatures, in rev-vdW-DF2. The worst temperature, ZrBr4's, was off by -44%.", "A second DFT program, our DFT code, repeated 44 early crystals' static energies on the same structures. It differed by a mean 1.5% in r²SCAN+rVV10, but was always lower in rev-vdW-DF2: by 4 to 7% for compounds with carbon, and by up to 18% for halides.", "In small crystals, 680 eV (six tested) or finer grids (five) moved the static energies by 0.6% at most. Another 3 Å on the least vacuum and the mesh's least repeat (eleven) moved them by up to 0.3%, or 2% in SbI3. A larger cell for the vibrations moved six crystals' entropies by up to 1.6%, and their lowest optical modes by up to 7%, but in 39 whose first cell had forces of over 0.04 eV/Å it moved the entropy by up to 6%, and in 17 of those a low mode by 10 to 58%. ", "For a random 30 early molecules of over 35 atoms, a longer search of the gas's shapes, from another seed, gained at most 0.6 kJ/mol (0.3% of the static energy). "], "spin": {"net_unpaired_electrons": "0", "about": "No other spin of the crystal's own molecule was calculated."}, "sublimation": [{"change": "Ti(C9H7)(NMe2)Cl2, crystal → Ti(C9H7)(NMe2)Cl2, gas", "static_energy_kJ_per_mol": {"rev-vdW-DF2": 119.0, "r²SCAN-D4": 108.3, "r²SCAN+rVV10": 123.5, "PBE0-D4": 108.3, "range": "15.2 kJ/mol, 13% of their mean size"}, "enthalpy_at_298_K_kJ_per_mol_guessed_as_2RT_less": {"rev-vdW-DF2": 114.0, "r²SCAN-D4": 103.3, "r²SCAN+rVV10": 118.5, "PBE0-D4": 103.3, "range": "15.2 kJ/mol, 14% of their mean size"}}], "parts_of_the_first_static_energy_kJ_per_mol": {"parting_the_rigid_molecules_in_rev-vdW-DF2": 121.8, "their_relaxing_in_the_gas_in_rev-vdW-DF2": -2.8, "the_D4_term_of_r²SCAN-D4": 60.1, "the_D4_term_of_PBE0-D4": 102.3}, "in_rev-vdW-DF2": {"mean_bonds_Å": {"measured": {"Ti–Cl": 2.277, "Ti–N": 1.857, "Ti–C": 2.365}, "relaxed_crystal": {"Ti–Cl": 2.286, "Ti–N": 1.881, "Ti–C": 2.378}, "gas": {"Ti–Cl": 2.264, "Ti–N": 1.891, "Ti–C": 2.393}}, "crystal": {"density_g_per_cm3": 1.558, "short_contacts_between_molecules_Å": {"Cl···H": 2.78, "Cl···C": 3.36, "C···H": 2.9, "Ti···C": 4.23}, "space_group": "P2_12_12_1", "hall_symbol": "P 2ac 2ab", "cell_Å_and_degrees": [7.463, 11.969, 13.269, 90.0, 90.0, 90.0], "fractional_sites": "Ti 0.9755 0.0003 0.1163; Cl 0.7897 0.8685 0.1826; Cl 0.8301 0.0506 0.9708; N 0.1775 0.9228 0.0683; C 0.7528 0.3195 0.1095; C 0.6403 0.2656 0.1815; C 0.9274 0.2864 0.0944; C 0.7030 0.1794 0.2409; C 0.3714 0.9262 0.0742; C 0.1674 0.0696 0.2411; C 0.1697 0.1469 0.1598; C 0.9926 0.0657 0.2825; C 0.9972 0.1991 0.1552; C 0.8854 0.1471 0.2309; C 0.1169 0.8274 0.0080; H 0.6965 0.3882 0.0654; H 0.5023 0.2949 0.1898; H 0.0135 0.3271 0.0387; H 0.6175 0.1382 0.2967; H 0.4199 0.0001 0.1149; H 0.4304 0.9272 0.9976; H 0.4232 0.8513 0.1132; H 0.2784 0.0163 0.2644; H 0.2839 0.1680 0.1125; H 0.9464 0.0105 0.3422; H 0.9699 0.8258 0.0008; H 0.1586 0.7478 0.0436; H 0.1750 0.8313 0.9313"}, "gas": {"Ti(C9H7)(NMe2)Cl2": {"search": "The learned potential OrbMol-v2 relaxed 24 shaken starts, with any groups turned, and no other isomer tried. DFT relaxed the shape that it has in the crystal's start, and the potential's lowest. They ended within 0.3 kJ/mol. One ring was then turned halfway to its next atom and it was relaxed again, which gained under 0.3 kJ/mol, if anything.", "ligand_atoms_at_bonding_distance": "Ti has 5 C and 2 Cl and 1 N", "dipole_D": 3.74, "structure_Å": "Ti -0.415 -0.140 -0.468; Cl -1.472 1.261 0.954; Cl -0.269 1.038 -2.403; N -1.709 -1.463 -0.855; C 2.203 1.997 1.886; C 1.568 1.249 2.917; C 2.341 1.494 0.612; C 1.045 -0.001 2.679; C -1.862 -2.901 -0.820; C 1.205 -1.838 -0.535; C 1.853 -0.619 -0.841; C 0.725 -1.785 0.803; C 1.852 0.190 0.342; C 1.171 -0.554 1.379; C -2.929 -0.815 -1.345; H 2.586 2.993 2.118; H 1.486 1.688 3.913; H 2.832 2.071 -0.175; H 0.537 -0.561 3.468; H -2.097 -3.293 -1.829; H -2.698 -3.188 -0.154; H -0.953 -3.398 -0.463; H 1.042 -2.651 -1.239; H 2.280 -0.343 -1.801; H 0.167 -2.561 1.322; H -3.161 -1.157 -2.371; H -2.825 0.278 -1.371; H -3.782 -1.056 -0.682"}}}, "run_times": ["r²SCAN single point on a molecule, to choose its spin, in VASP (28 atoms): 44 s on 16 vCPUs (AMD EPYC).", "rev-vdW-DF2 relaxation of a crystal and its cell in VASP (112 atoms): 1,135 s on 16 vCPUs (AMD EPYC).", "single points on a crystal, up to r²SCAN+rVV10, in VASP (112 atoms): 338 s on 16 vCPUs (AMD EPYC).", "single points on a crystal, up to PBE0, in VASP (112 atoms): 2,973 s on 16 vCPUs (AMD EPYC).", "rev-vdW-DF2 single point on a molecule in its crystal's shape, in VASP (28 atoms): 70 s on 16 vCPUs (AMD EPYC).", "a search of a molecule's shapes, with the learned potential OrbMol-v2 (28 atoms): 89 s on 8 vCPUs (AMD EPYC).", "rev-vdW-DF2 relaxation of a molecule in VASP, 3 runs (28 atoms): 597 to 1,265 s each on 16 vCPUs (AMD EPYC).", "single points on a molecule, up to r²SCAN+rVV10, in VASP (28 atoms): 323 s on 16 vCPUs (AMD EPYC).", "single points on a molecule, up to PBE0, in VASP (28 atoms): 125 s on 16 vCPUs (AMD EPYC)."]}